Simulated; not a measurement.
{"formula": "ZrPtCu", "space_group": "I4mm", "property": "relaxed structure and formation energy", "method": {"name": "r²SCAN", "program": "our DFT code", "known_error": "On alloys and other crystals with few anions or none in our tests, it missed measured formation enthalpies by 0.05 eV per atom and volumes by 1.5% on average. Its competing phases and elements may have used any of our builds. Put on one zero, their energies agreed within 0.13 meV per atom in nine of ten, but about one magnetic run in fifty ended in another state."}, "notes": ["A learned potential took the relaxation's first steps, and DFT finished it. No distortion of lower symmetry was looked for, except any that an order of spins or orbitals brings, so the crystal may be unstable against one.", "The values with spin–orbit coupling rest on a further run, with no atom moved. All the others leave it out. In our tests on six compounds, our DFT code and VASP differed by 0.01 eV per atom on average in the coupling's effect on the formation energy.", "The hull is built from a list of measured and predicted phases of these elements, in the same method. Most of those were relaxed by a learned potential and then loosely by DFT, which in a few left the potential's cell as it was.", "In our tests the cohesive energies of 22 transition metals missed by 0.4 eV per atom on average, and a compound carries its elements' errors in proportion.", "The states at the Fermi level are averaged over about 0.1 eV.", "The formation energy is relative to ω-Zr (lower in r²SCAN than its usual form), fcc Pt and fcc Cu.", "Our list of phases has no other structure of this formula, so none was compared."], "values": {"formation_energy_eV_per_atom": -0.747, "energy_above_hull_meV_per_atom": 73, "cohesive_energy_eV_per_atom": 5.84, "band_gap_eV": 0.0, "states_at_fermi_level_per_eV_per_atom": 0.38, "unenhanced_sommerfeld_coefficient_mJ_per_K2_per_mol_of_atoms": 0.89, "density_g_per_cm3": 11.75, "volume_Å3_per_atom": 16.48, "magnetic_order": "none", "formation_energy_with_spin_orbit_eV_per_atom": -0.732, "band_gap_with_spin_orbit_eV": 0.0, "states_at_fermi_level_with_spin_orbit_per_eV_per_atom": 0.38, "dimensions_of_bonding": 3, "is_polar": true, "nearest_neighbours_Å": {"Zr–Cu": 2.73, "Pt–Cu": 2.78}, "neighbours": {"Zr": "5 Cu (1 at 2.73 and 4 at 2.83 Å), 5 Pt (4 at 2.78 and 1 at 2.83 Å) and 4 Zr at 3.45 Å", "Pt": "5 Cu (1 at 2.78 and 4 at 2.80 Å) and 5 Zr (4 at 2.78 and 1 at 2.83 Å)", "Cu": "5 Zr (1 at 2.73 and 4 at 2.83 Å) and 5 Pt (1 at 2.78 and 4 at 2.80 Å)"}, "shortest_distances_of_other_pairs_Å": {"Pt–Pt": 3.45, "Cu–Cu": 3.45}, "lowest_mixture_of_other_formulas": [{"formula": "ZrPt", "space_group": "Cmcm", "share_of_atoms": 0.5, "formation_energy_eV_per_atom": -1.207, "structure_is_from": "the Materials Project"}, {"formula": "ZrPtCu4", "space_group": "F-43m", "share_of_atoms": 0.5, "formation_energy_eV_per_atom": -0.433, "structure_is_from": "Alexandria"}], "energy_above_that_mixture_meV_per_atom": 73}, "structure": {"cell": {"a": 3.445, "c": 8.33}, "sites": [["Zr", "2a", 0, 0, 0], ["Pt", "2a", 0, 0, 0.3392], ["Cu", "2a", 0, 0, 0.6724]], "relaxed_in": "r²SCAN", "before_relaxation": {"source": "a calculated one from the Alexandria database", "space_group": "I4mm", "cell": {"a": 3.469, "c": 8.415}, "sites": [["Zr", "2a", 0, 0, 0], ["Pt", "2a", 0, 0, 0.3394], ["Cu", "2a", 0, 0, 0.6719]]}}, "notes_on_the_results": {"notes": ["No lower state came from starting with parallel spins."]}, "run_times": {"relaxation_and_ground_state": ["The learned potential PET-MAD, first guess at the structure, which DFT may not use (3 atoms): 15 s on 4 vCPUs (AMD EPYC).", "Our DFT code, r²SCAN single point, 4 runs (3 atoms): from 5 s (600 k-points, light settings) to 8 s (600 k-points, spin-polarised, light settings) on 4 vCPUs (AMD EPYC), summing to 29 s.", "Our DFT code, r²SCAN relaxation (3 atoms, 864 k-points, 5 steps): 10 s on 4 vCPUs (AMD EPYC).", "Our DFT code, r²SCAN relaxation (3 atoms, 4,608 k-points, 4 steps): 12 s on 16 vCPUs (AMD EPYC).", "Our DFT code, r²SCAN single point with band energies (3 atoms, 864 k-points, bands at 348 k-points): 15 s on 4 vCPUs (AMD EPYC).", "Our DFT code, r²SCAN single point with density of states (3 atoms, 3,087 k-points): 9 s on 4 vCPUs (AMD EPYC).", "Our DFT code, r²SCAN+SOC single point with density of states (3 atoms, 3,087 k-points): 17 s on 16 vCPUs (AMD EPYC).", "Together these used 13 vCPU-minutes."]}}